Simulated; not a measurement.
{"formula": "CsMnBr3", "space_group": "P6_3/mmc", "property": "lattice thermal conductivity", "of": {"temperature_K": 600}, "method": {"name": "the phonons' Boltzmann equation with three-phonon, four-phonon and isotope scattering but none by spins, and wave-like tunnelling between branches, on forces from r²SCAN+U+rVV10", "program": "The DFT code, phono3py 4.13 and FourPhonon 1.3, with our own scripts for the force constants", "known_error": "In our tests near 300 K, some in PBEsol, crystals that were too anharmonic for this method or had imaginary modes came out at 0.3 to 4 times the measured value."}, "notes": ["Wavevectors q are in the reciprocal axes of the conventional cell.", "The remaining notes are on the crystal's structure and ground state.", "In our tests on five chlorides and bromides, the gap in r²SCAN with a U was up to 1.5 eV too narrow.", "r²SCAN+U+rVV10 can choose the wrong magnetic order, or give one to a crystal that really has none."], "caution": "Some of these results are doubtful; see the notes after them.", "values": {"conductivity_W_per_m_K": null}, "structure": {"cell": {"a": 7.565, "c": 6.441}, "sites": [["Cs", "2c", "1/3", "2/3", 0.25], ["Mn", "2a", 0, 0, 0], ["Br", "6h", 0.8359, 0.6718, 0.25]], "relaxed_in": "r²SCAN+U+rVV10 (U = 1.7 eV on Mn)", "starting_structure": "a measured one from the Crystallography Open Database"}, "ground_state": {"method": "r²SCAN+U+rVV10", "program": "dft", "energy_above_hull_meV_per_atom": 0, "magnetic_order": "antiferromagnetic"}, "notes_on_the_results": {"notes": ["The conductivity isn't settled, since in displacements as large as thermal motion's at 600 K the cubic forces are 37.2% of the harmonic ones, and we trust force constants of the lattice at rest only up to 30%. The fitted force constants give no imaginary phonon.", "Its phonons' widths are on average 15.8% of their frequencies, counting none as over 100%, where we trust this perturbation theory only up to 8%. Without four-phonon scattering, whose calculated rates are unsure once they are so high, the mean width would be 9.7%. The solution itself came to 0.41 W/(m K), as a mean over directions. That and the figures below may be far off, and count as no values. In our tests, crystals that were too anharmonic mostly came out at 0.4 to 0.9 times their measured conductivities, but CuI at 4 times. The force constants were fitted to the forces in 34 randomly displaced supercells, with Born charges found by perturbation theory with PBEsol+U, on the crystal as relaxed in that, with a U of 3.9 eV on Mn.", "By direction, the solution came to 0.25 W/(m K) in the plane of a and b, and 0.73 along c.", "The forces are those of the antiferromagnetic state that was calculated, at 0 K. Its spins then have less symmetry than the crystal, so the fit averages the force constants over their domains, and misses the harmonic forces by 0.6%. Heat that the spins carry is left out, and so is their scattering of phonons. That scattering would lower the lattice's part, above all where the spins are disordered. In our test at 300 K, MnF₂, MnO and MnTe, and NiO and Fe₂O₃ with a U, came out at 0.7 to 1.4 times their measured conductivities, but Cr₂O₃ at 3.4 times.", "The heat capacity is 1.29 MJ/(m³ K). In displacements as large as classical thermal motion's, the cubic forces are 37% of the harmonic ones. The strongest bonds set that figure, which says little of a loosely held atom. Over all the modes, most of which carry little heat, the phonons' widths are on average 15.8% of their frequencies, and would be 9.7% without four-phonon scattering. Four-phonon collisions make 32% of the scattering of those that carry the heat.", "Half of the heat is carried by phonons below 43 cm⁻¹, and nine tenths below 149, in a spectrum that reaches 224. Half is carried by free paths of over 2.1 nm, in modes that hold 3.6% of the heat capacity. Half is carried by phonons that are faster than 1.6 km/s, and half by those that live longer than 1.0 ps. These medians follow whichever modes still carry the heat, so more scattering can raise them. Those figures are of the mean over directions. In the worst one, half of the heat is carried by modes that hold 0.49% of the heat capacity, and the carriers' velocities have a median component that way of 1.1 km/s, and their lifetimes a median of 2.8 ps. In the best, those are 3.3%, 1.7 km/s and 0.80 ps.", "By frequency, in steps of 20 cm⁻¹ from zero, the shares of the heat are 25, 24, 12, 15, 7, 4, 1, 7 and 3%, with 4% above 180. By branch, counted from the lowest at each wavevector, the first 6 carry 16, 17, 15, 2, 1 and 4%, and the other 24 together 45%.", "These are the 8 modes with the largest shares of the heat on this mesh of 891 wavevectors, each with its number of equivalent wavevectors, its frequency, speed and lifetime, and their joint share: branch 3 at q = (1/9, 0, 0), ×6, 16 cm⁻¹, 2.7 km/s, 9.4 ps, 4.0%; branch 2 at q = (1/9, 0, 1/11), ×12, 14 cm⁻¹, 1.8 km/s, 9.6 ps, 3.1%; branch 3 at q = (1/9, 0, 1/11), ×12, 18 cm⁻¹, 2.4 km/s, 4.5 ps, 2.4%; branch 2 at q = (1/9, 0, 0), ×6, 9 cm⁻¹, 1.6 km/s, 15 ps, 2.1%; branch 2 at q = (1/9, 1/9, 1/11), ×12, 16 cm⁻¹, 2.4 km/s, 4.1 ps, 1.8%; branch 1 at q = (2/9, 1/9, 1/11), ×24, 19 cm⁻¹, 2.3 km/s, 2.0 ps, 1.5%; branch 3 at q = (0, 0, 1/11), ×2, 15 cm⁻¹, 3.1 km/s, 9.0 ps, 1.4%; branch 1 at q = (1/9, 0, 1/11), ×12, 10 cm⁻¹, 1.4 km/s, 6.8 ps, 1.4%. The modes nearest Γ also stand for the longer waves that the mesh misses, so their shares, and those of the lowest frequencies, depend on the mesh. The four-phonon rates are sampled at random, so the lifetime and share of a mode that is scattered mostly that way can be far off.", "It would be 42% higher without four-phonon scattering, the same with one isotope of each element, and the same by relaxation times. Tunnelling between modes gives 32% of it, or 0.13 W/(m K), which is left out of the shares of the heat above. Our own correction for the longest sound waves, which phono3py's mesh samples poorly, gives 5% of the conductivity. In grains of 100 nm, whose walls scatter every phonon, it is 0.40 W/(m K), or 98% as much. That includes 0.13 W/(m K) of tunnelling, which was calculated again with the walls' scattering added to the modes' widths. Of the heat in those grains, tunnelling aside, half is carried below 48 cm⁻¹ and nine tenths below 151, and the lowest three branches carry 46%. With tunnelling, the conductivity within such a grain is 0.24 W/(m K) along a, 0.24 along b and 0.71 along c. Tunnelling isn't calculated again for the mean values without four-phonon scattering and with one isotope of each element, but is held at 0.13 W/(m K).", "By the fitted force constants, the lowest optical mode at Γ is 39 cm⁻¹, moving the atoms mostly along c, with 100% of its kinetic energy on Cs; and the lowest mode of the waves that double the cell, at M, is 17 cm⁻¹, moving the atoms mostly along c, with 77% of its kinetic energy on Br and 18% on Mn. Under 40 cm⁻¹ the fit can be off by tens of cm⁻¹, and can hide a weak instability. A mode can be low because its atoms are heavy, so these shares needn't show which atom is held most loosely.", "At 600 K its phonons are strongly damped. Heat then also shifts their frequencies, which is left out, and can change the value by a third or more.", "A separate calculation of its harmonic spectrum, by frozen waves, found no imaginary mode at its own wavevectors."]}, "run_times": {"this_property": ["Drawing of randomly displaced supercells: 1 s on 4 vCPUs (AMD EPYC).", "r²SCAN+U+rVV10 single point, 38 runs (spin-polarised): from 14 s (60 atoms, 2 k-points) to 2.1 min (100 atoms, 6 k-points) on 16 vCPUs (AMD EPYC), summing to 18 min.", "PBEsol+U single point (20 atoms, 18 k-points, spin-polarised): 16 s on 4 vCPUs (AMD EPYC).", "PBEsol+U single point (20 atoms, 64 k-points, spin-polarised): 12 s on 16 vCPUs (AMD EPYC).", "PBEsol+U relaxation (20 atoms, 18 k-points, spin-polarised, 5 steps): 12 s on 16 vCPUs (AMD EPYC).", "PBEsol+U single point with band energies, 2 runs (20 atoms, 64 k-points, spin-polarised): 16 s (bands at 15 k-points) and 23 s (bands at 36 k-points) on 16 vCPUs (AMD EPYC).", "PBEsol+U DFPT permittivity and Born charges with their ground state (20 atoms, 18 k-points, further k-points of its own for the field's response, spin-polarised): 45 s on 16 vCPUs (AMD EPYC).", "phono3py and FourPhonon, phonon Boltzmann transport with three-phonon scattering and randomly sampled four-phonon processes, after a fit of force constants to given forces (10 atoms, 891 three-phonon q-points): 2.0 min on 16 vCPUs (Intel Xeon).", "Together these used 6.0 vCPU-hours."]}}